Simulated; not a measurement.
{"step": "Ru(hfac)2(CO)2* → Ru(CF3C(O)CC(CF3)O)(hfac)(CO)2* + H*", "covered_by": "NH*, 6 in the cell, or 3.8 a nm²", "abbreviations": {"hfac": "hexafluoroacetylacetonate, C5HO2F6"}, "face": "Ru(0001)", "about": "Part of a network of reactions for the thermal atomic layer deposition of Ru on itself. The slab was cut from the crystal at rev-vdW-DF2's lattice (a = 2.711, c = 4.276 Å), and is 6.4 Å thick, with its lowest 50% of atoms held. In rev-vdW-DF2's tests of this slab with Cl, CO and an adatom, a finer k-mesh than the energies' moved an energy of adsorption by up to 0.01 eV (0.5%), a wider cell (where the site was the same) by 0.01 eV (0.6%), and more held layers by 0.07 eV (3.3%), where the percentages are of those energies' mean size.", "method": "Plane-wave PAW DFT in our DFT code. rev-vdW-DF2 made the structures and vibrations, from starts that learned potentials proposed, and r²SCAN+rVV10, optB88-vdW and RPBE are single points on those structures. optB88-vdW is close kin to rev-vdW-DF2, so their agreement shows little. RPBE has no dispersion, so it binds large fragments too weakly, to the slab and to each other. A star marks what is adsorbed. Energies are electronic, with no zero-point energy unless they say so. PET-MAD ran with D3 dispersion. The slab is Ru100, with its lowest 50 atoms held, in a cell of 1.59 nm² by 27.5 Å, with a dipole correction. Its k-mesh is 2×2 shifted for structures and 3×3 shifted for energies, which are extrapolated from a Gaussian smearing of 0.2 eV. Each energy had a search for lower electronic states. rev-vdW-DF2's also tested for a magnet, and the other methods have spin only where it found one. In a bond or a structure the slab's atoms are marked (s) and the layer's (l), and z is from the slab's highest atom under the layer alone. Atoms count as bonded within 1.22 times the sum of their covalent radii plus 0.1 Å, and hollows of different stacking aren't told apart. Wavenumbers are with the slab held still, so by the reduced mass the stretch of a bond to one of its atoms is too low, by up to about half where that atom is much the lighter. The layer is held still too, so the stretch of a heavy atom's bond to one of its light atoms can be several times too low. The layer's copies are spectators, and whatever the equation names is added to them. Every structure has that same count, which stay whole on the slab but are arranged anew, and its energy is taken against the layer alone, as its own search arranged it, which needn't be the lowest way. What is added can squeeze the spectators into the rest of a small cell, which can cost more than on a wide face at this coverage. Only a metal atom that is added, bare or in a complex, may bond to spectators, and not if one of its ligands is their like. Any other bond to one counts as another species, and so as another step. Whether such a layer would form, or last at a process's temperature, isn't tested here. Each reactant and product is at its lowest found, in a cell of its own with the whole layer. But Ru(hfac)2(CO)2* was sought by landing the free molecule, so a lower form may lie behind a barrier. A path may pass through such a form, and the values still count from the given one.", "the_layer_alone_in_rev-vdW-DF2": {"copies_by_their_bonds": {"N to 3 Ru": 6}}, "search": "The learned potential PET-MAD began 18 scans and 40 guesses with the bonds half made, tried tops in 64 further arrangements of the spectators, and refined the lowest. A further search put DFT's top on the clean face among the spectators. DFT tried only the lowest few paths, and a lower one may exist. Moves between sites, of the spectators too, are taken to be faster than the step.", "known_errors": ["Against 15 barriers of small molecules on Ru, Rh, Ir and NiAl, derived from measurements (three are those of functionals that match molecular beams, one of them RPBE), the mean absolute error was 0.41 eV (46% of the mean size) in rev-vdW-DF2, 0.50 (55%) in r²SCAN+rVV10, 0.35 (39%) in optB88-vdW and 0.16 (18%) in RPBE. On average rev-vdW-DF2 put the 7 from the gas 0.56 eV (77%) too low, the 5 splittings on the surface 0.29 eV (31%) too low and the 3 recombinations 0.28 eV (22%) too high. In rev-vdW-DF2, 29 differences between them of over 0.2 eV (0.87 on average) were 58% off, and 86% had the right sign. So rev-vdW-DF2 missed our pass mark (0.2 eV and 25%, with differences under 50% off and 85% right in sign). RPBE met it. Trends between faces are barely tested. No measured case had a halogen, a precursor or a large ligand, or was on Mo or a silicide.", "In all 26 whole reactions that were checked against tabulated enthalpies (of metal halides, carbonyls and RuO₄), all four methods put the way from the gaseous precursor to the film too far uphill, by a mean 1.6 to 1.9 eV a molecule (47% to 57% of the mean size). Their spread doesn't show this error, and how it's shared among the steps is unknown.", "That check is of clean faces. Among spectators only two values were checked, water's binding among O on Ru and CO's barrier to burning among O on Rh (with 0.44 of a layer, against the measured 0.5), and the mean absolute error was 0.18 eV (20% of the mean size) in rev-vdW-DF2, 0.33 (37%) in r²SCAN+rVV10, 0.18 (21%) in optB88-vdW and 0.27 (30%) in RPBE. These are too few for a pass.", "A lower arrangement may exist. A fragment that is no step's reactant has seldom had such a start.", "Of 161 random states and tops on covered faces, a search twice as long from another seed found one lower by over 0.1 eV for 29 (18%), by 1.12 eV at most, and only a higher one for 25. It found one for 1 of the 2 that had none.", "In 14 random cases with no spin in the narrower cells, VASP's r²SCAN+rVV10 gave the saddles' heights over their two ends within 0.008 eV of this program's on average (1.0% of their mean size), and 0.04 eV at worst."], "outcome": "The top is a saddle that was converged on DFT's forces, with a negative curvature along its mode. DFT relaxations from its two sides gave the structures before and after it. Those could stop at 0.05 eV/Å, so either may be a shelf and no true minimum.", "top_above_the_reactants_eV": {"covered": {"rev-vdW-DF2": 0.95, "r²SCAN+rVV10": 0.79, "optB88-vdW": 0.92, "RPBE": 1.98, "range": "1.19 eV, 103% of their mean size (0.16 eV without RPBE)"}, "clean": {"rev-vdW-DF2": 1.19, "r²SCAN+rVV10": 1.27, "optB88-vdW": 1.27, "RPBE": 1.25}}, "top_above_the_free_molecule_eV": {"covered": {"rev-vdW-DF2": -1.89, "r²SCAN+rVV10": -2.88, "optB88-vdW": -2.0, "RPBE": 2.97, "range": "5.85 eV, 240% of their mean size (0.99 eV without RPBE)", "signs": "differ, but only by RPBE's"}, "clean": {"rev-vdW-DF2": -2.16, "r²SCAN+rVV10": -3.19, "optB88-vdW": -2.21, "RPBE": 2.28}}, "rise_of_the_top_from_the_clean_face_eV": {"rev-vdW-DF2": 0.26, "r²SCAN+rVV10": 0.31, "optB88-vdW": 0.21, "RPBE": 0.69, "range": "0.48 eV, 131% of their mean size (0.10 eV without RPBE)", "signs": "agree"}, "rates": {"about": "By transition-state theory, at kT/h over the highest in free energy of the top and the two sides, with no tunnelling, diffusion or count of equivalent paths. Where two fragments meet, a constant is per site, and is to be multiplied by both coverages. The adsorbate's atoms vibrate harmonically on a rigid slab, with imaginary modes and those under 50 cm⁻¹ raised to that, which understates the entropy of what is loosely bound. They leave out the layer's own vibrations and the entropy of its arrangements. The products apart have no energy here, so no rise to them is counted.", "°C": [200, 300, 400], "forward": {"rev-vdW-DF2_zero_point_change_to_the_top_eV": -0.17, "rev-vdW-DF2_prefactor_over_the_top_at_300_°C_per_s": "2.1e+12", "log10_rate_constant_per_s": {"rev-vdW-DF2": [4.0, 5.5, 6.6], "r²SCAN+rVV10": [5.7, 6.9, 7.8], "optB88-vdW": [4.3, 5.8, 6.8], "RPBE": [-7.0, -3.6, -1.2], "range": [12.7, 10.5, 9.0], "range_without_RPBE": [1.7, 1.4, 1.2]}}, "from_the_gas": {"about": "Of an ideal gas that is trapped at every collision, and then either leaves or takes this step, on 15 sites a nm². It assumes a free way to where the path begins, which may be a ready hole in the layer, so the real chance may be orders of magnitude lower.", "collisions_per_site_and_s_at_10_Pa": [3400.0, 3100.0, 2800.0], "log10_chance_per_collision_if_the_way_in_is_free": {"rev-vdW-DF2": [0.0, 0.0, 0.0], "r²SCAN+rVV10": [0.0, 0.0, 0.0], "optB88-vdW": [0.0, 0.0, 0.0], "RPBE": [-38.2, -33.0, -29.3], "range": [38.2, 33.0, 29.3], "range_without_RPBE": [0.0, 0.0, 0.0]}}}, "in_rev-vdW-DF2": {"apart": {"Ru(hfac)2(CO)2*": "Ru to 2 Ru; C to 3 Ru; O to 1 Ru (×3); C to 1 Ru (×3)"}, "along_the_path": {"before": {"eV_against_the_top_on_the_structures_mesh": -0.78, "parting_C22–H23_Å": 1.1, "bonded": "O to 1 Ru (×3); C to 1 Ru (×5)"}, "top": {"eV_against_the_top_on_the_structures_mesh": 0.0, "parting_C22–H23_Å": 1.6, "bonded": "O to 1 Ru (×3); C to 1 Ru (×4); C to 2 Ru; H to 1 Ru"}, "after": {"eV_against_the_top_on_the_structures_mesh": -0.76, "parting_C22–H23_Å": 2.83, "bonded": "O to 1 Ru (×3); C to 1 Ru (×4); C to 2 Ru; H to 3 Ru"}}, "at_the_top": {"bonds_to_the_slab_Å": {"O6–Ru(s)": [2.22], "C7–Ru(s)": [2.22], "C8–Ru(s)": [2.26], "C10–Ru(s)": [2.21], "O11–Ru(s)": [2.11], "C22–Ru(s)": [2.17, 2.31], "H23–Ru(s)": [1.63], "C24–Ru(s)": [2.14], "O25–Ru(s)": [2.06]}, "own_bonds_Å": {"Ru1–C2": 1.86, "C2–O3": 1.15, "Ru1–C4": 1.86, "C4–O5": 1.15, "Ru1–O6": 2.12, "O6–C7": 1.39, "C7–C8": 1.45, "C8–C10": 1.47, "Ru1–O11": 2.14, "C10–O11": 1.41, "C10–C12": 1.53, "C12–F13": 1.36, "C12–F14": 1.36, "C12–F15": 1.36, "C7–C16": 1.53, "C16–F17": 1.36, "C16–F18": 1.39, "C16–F19": 1.35, "Ru1–O20": 2.08, "O20–C21": 1.27, "C21–C22": 1.45, "C22–C24": 1.52, "Ru1–O25": 2.16, "C24–O25": 1.43, "C24–C26": 1.53, "C26–F27": 1.37, "C26–F28": 1.36, "C26–F29": 1.36, "C21–C30": 1.55, "C30–F31": 1.33, "C30–F32": 1.36, "C30–F33": 1.36}, "bader_charge_e": -2.11, "bader_charges_e": {"Ru1": 1.3, "C2": 0.98, "O3": -1.09, "C4": 0.99, "O5": -1.1, "O6": -1.01, "C7": 0.43, "C8": -0.11, "C10": 0.39, "O11": -1.02, "C12": 1.7, "F13": -0.62, "F14": -0.65, "F15": -0.65, "C16": 1.69, "F17": -0.64, "F18": -0.64, "F19": -0.62, "O20": -1.04, "C21": 0.81, "C22": -0.26, "C24": 0.36, "O25": -1.0, "C26": 1.69, "F27": -0.62, "F28": -0.65, "F29": -0.65, "C30": 1.74, "F31": -0.62, "F32": -0.65, "F33": -0.62}, "work_function_eV": {"the_layer_alone": 4.18, "with_it": 4.99}, "wavenumbers_cm-1": "900i 36 46 49 51 57 62 65 69 75 82 88 92 94 103 109 123 124 130 141 157 164 183 192 196 224 232 233 240 253 259 279 297 312 342 356 378 393 416 432 443 446 456 461 464 486 495 497 502 512 514 526 530 544 552 556 569 569 590 610 620 624 647 680 684 686 695 732 735 764 772 780 845 856 899 941 945 959 1000 1022 1030 1037 1063 1070 1083 1084 1129 1135 1157 1163 1190 1212 1246 1375 1425 1970 2001 2032 3081", "to_the_nearest_spectators_Å": ["H23–N(l) 2.34", "F15–H(l) 2.47", "F17–H(l) 2.54"], "structure_Å": "Ru1 0.00 0.00 3.10; C2 -0.04 1.12 4.59; O3 0.00 1.63 5.62; C4 1.29 -0.95 4.05; O5 2.14 -1.51 4.59; O6 1.38 1.22 2.05; C7 1.09 2.58 2.06; C8 -0.22 3.18 2.06; H9 -0.29 4.18 2.50; C10 -1.51 2.47 1.93; O11 -1.35 1.07 1.84; C12 -2.57 2.82 2.97; F13 -2.20 2.50 4.25; F14 -3.74 2.16 2.76; F15 -2.84 4.16 3.00; C16 2.14 3.28 2.93; F17 1.86 4.58 3.20; F18 3.40 3.26 2.37; F19 2.28 2.66 4.12; O20 -1.80 -0.89 3.64; C21 -2.58 -1.56 2.90; C22 -2.19 -2.38 1.77; H23 -3.58 -3.16 1.75; C24 -0.74 -2.83 1.82; O25 0.18 -1.73 1.82; C26 -0.37 -3.77 2.98; F27 -0.56 -3.21 4.22; F28 -1.12 -4.90 2.98; F29 0.94 -4.14 2.94; C30 -4.02 -1.56 3.48; F31 -4.14 -0.72 4.51; F32 -4.98 -1.22 2.57; F33 -4.33 -2.81 3.93; Ru(s) 1.97 0.94 -0.07; Ru(s) 0.69 3.28 0.00; Ru(s) -2.07 3.22 -0.08; Ru(s) -0.79 0.93 -0.19; Ru(s) -3.33 -3.66 0.22; Ru(s) -2.12 -1.37 -0.15; Ru(s) -0.65 -3.71 -0.12; Ru(s) 0.59 -1.40 -0.18; N(l) -3.33 -5.43 1.22; H(l) -2.18 6.40 2.21; H(l) 0.66 6.57 2.19"}}, "notes": ["In RPBE the reactant lies above the free molecule at this structure, so barriers and rates from that state mean little there."], "doubts": ["The barrier to getting through the layer from the gas has no estimate here, and may be what limits this step."], "run_times": ["a search for a fragment's layers with the learned potential PET-MAD (162 atoms): 2,599 s on 16 vCPUs (AMD EPYC).", "anneals by molecular dynamics, and relaxations with a learned potential, and not DFT (112 atoms): 93 s on one shared H100.", "relaxations with a learned potential, and not DFT (112 atoms): 1 s on one shared H100.", "rev-vdW-DF2 relaxation of a slab in our DFT code, 4 runs (112 atoms): 84 to 139 s each on 16 vCPUs (AMD EPYC).", "rev-vdW-DF2 single point on a slab in our DFT code, with a search for lower electronic states, 3 runs (112 atoms): 53 to 820 s each on 16 vCPUs (AMD EPYC).", "a search for a fragment's poses with the learned potential PET-MAD (133 atoms): 2,227 s on 16 vCPUs (AMD EPYC).", "a search for a step's saddles with the learned potential PET-MAD, 3 runs (133 to 145 atoms): 814 to 1,568 s each on 16 vCPUs (AMD EPYC, Intel Xeon).", "a search for a fragment's poses among spectators with the learned potential PET-MAD (145 atoms): 1,910 s on 16 vCPUs (AMD EPYC).", "rev-vdW-DF2 search for a saddle and its ends in our DFT code, with the learned potential PET-MAD choosing the steps, 3 runs (145 atoms): 1,414 to 2,933 s each on 16 vCPUs (AMD EPYC).", "r²SCAN+rVV10 single point on a slab in our DFT code, with a search for lower electronic states, 2 runs (112 to 145 atoms): 317 to 1,735 s each on 16 vCPUs (AMD EPYC, Intel Xeon).", "optB88-vdW single point on a slab in our DFT code, with a search for lower electronic states, 2 runs (112 to 145 atoms): 142 to 459 s each on 16 vCPUs (AMD EPYC, Intel Xeon).", "RPBE single point on a slab in our DFT code, with a search for lower electronic states, 2 runs (112 to 145 atoms): 80 to 274 s each on 16 vCPUs (AMD EPYC, Intel Xeon).", "a run of our DFT code that needed more memory (145 atoms): 386 s on 16 vCPUs (AMD EPYC).", "rev-vdW-DF2 single point on a slab in our DFT code, with a search for lower electronic states (145 atoms): 467 s on 32 vCPUs (AMD EPYC).", "rev-vdW-DF2 force constants of an adsorbate by finite differences in our DFT code, 6 runs (145 atoms): 1,417 to 5,007 s each on 16 vCPUs (AMD EPYC, Intel Xeon)."]}